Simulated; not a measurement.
{"step": "Si3H8* → SiH3SiHSiH3* + H*", "covered_by": "CO*, 12 in the cell, or 9.7 a nm²", "face": "tetragonal MoSi₂(112)", "about": "Part of a network of reactions for the thermal atomic layer deposition of MoSi2 on itself. The slab was cut from the crystal at rev-vdW-DF2's lattice (a = 3.215, c = 7.867 Å), and is 8.3 Å thick, with its lowest 57% of atoms held and Si outermost. In rev-vdW-DF2 it had the lowest surface energy of 19 endings of 9 low-index faces that aren't polar, each in its smallest cell, at chemical potentials midway between those of the film's equilibria with its two neighbouring solids. In rev-vdW-DF2's tests of this slab with Cl, CO and an adatom, a finer k-mesh than the energies' moved an energy of adsorption by up to 0.02 eV (1.8%), a wider cell (where the site was the same) by 0.03 eV (2.3%), and more held layers by 0.09 eV (7.4%), where the percentages are of those energies' mean size. Its outer atoms shift off their symmetric places, in patterns that lie within 0.02 eV a cell of one another. The film is taken to be this form of the crystal, though it may grow in another, or be amorphous.", "method": "Plane-wave PAW DFT in our DFT code. rev-vdW-DF2 made the structures and vibrations, from starts that learned potentials proposed, and r²SCAN+rVV10, optB88-vdW and RPBE are single points on those structures. optB88-vdW is close kin to rev-vdW-DF2, so their agreement shows little. RPBE has no dispersion, so it binds large fragments too weakly, to the slab and to each other. A star marks what is adsorbed. Energies are electronic, with no zero-point energy unless they say so. PET-MAD ran with D3 dispersion. The slab is Mo24Si60, with its lowest 48 atoms held, in a cell of 1.24 nm² by 27.5 Å, with a dipole correction. Its k-mesh is 2×2 shifted for structures and 3×3 for energies, which are extrapolated from a Gaussian smearing of 0.2 eV. Each energy had a search for lower electronic states. rev-vdW-DF2's also tested for a magnet, and the other methods have spin only where it found one. In a bond or a structure the slab's atoms are marked (s) and the layer's (l), and z is from the slab's highest atom under the layer alone. Atoms count as bonded within 1.22 times the sum of their covalent radii plus 0.1 Å, and hollows of different stacking aren't told apart. Wavenumbers are with the slab held still, so by the reduced mass the stretch of a bond to one of its atoms is too low, by up to about half where that atom is much the lighter. The layer is held still too, so the stretch of a heavy atom's bond to one of its light atoms can be several times too low. The layer's copies are spectators, and whatever the equation names is added to them. Every structure has that same count, which stay whole on the slab but are arranged anew, and its energy is taken against the layer alone, as its own search arranged it, which needn't be the lowest way. What is added can squeeze the spectators into the rest of a small cell, which can cost more than on a wide face at this coverage. Only a metal atom that is added, bare or in a complex, may bond to spectators, and not if one of its ligands is their like. Any other bond to one counts as another species, and so as another step. Whether such a layer would form, or last at a process's temperature, isn't tested here. Each reactant and product is at its lowest found, in a cell of its own with the whole layer. But Si3H8* was sought by landing the free molecule, so a lower form may lie behind a barrier. A path may pass through such a form, and the values still count from the given one.", "the_layer_alone_in_rev-vdW-DF2": {"copies_by_their_bonds": {"C to 2 Si": 5, "C to 1 Mo": 3, "C to 1 Mo and 1 Si": 2, "C to 2 Si; O to 1 Si": 1, "C to 1 Si": 1}, "it_rebuilds_the_face": "It moves atoms of the slab by up to about 1.7 Å."}, "search": "The learned potential PET-MAD began 18 scans and 40 guesses with the bonds half made, tried tops in 112 further arrangements of the spectators, and refined the lowest.", "known_errors": ["Against 15 barriers of small molecules on Ru, Rh, Ir and NiAl, derived from measurements (three are those of functionals that match molecular beams, one of them RPBE), the mean absolute error was 0.41 eV (46% of the mean size) in rev-vdW-DF2, 0.50 (55%) in r²SCAN+rVV10, 0.35 (39%) in optB88-vdW and 0.16 (18%) in RPBE. On average rev-vdW-DF2 put the 7 from the gas 0.56 eV (77%) too low, the 5 splittings on the surface 0.29 eV (31%) too low and the 3 recombinations 0.28 eV (22%) too high. In rev-vdW-DF2, 29 differences between them of over 0.2 eV (0.87 on average) were 58% off, and 86% had the right sign. So rev-vdW-DF2 missed our pass mark (0.2 eV and 25%, with differences under 50% off and 85% right in sign). RPBE met it. Trends between faces are barely tested. No measured case had a halogen, a precursor or a large ligand, or was on Mo or a silicide.", "That check is of clean faces. Among spectators only two values were checked, water's binding among O on Ru and CO's barrier to burning among O on Rh (with 0.44 of a layer, against the measured 0.5), and the mean absolute error was 0.18 eV (20% of the mean size) in rev-vdW-DF2, 0.33 (37%) in r²SCAN+rVV10, 0.18 (21%) in optB88-vdW and 0.27 (30%) in RPBE. These are too few for a pass.", "A lower arrangement may exist. A fragment that is no step's reactant has seldom had such a start.", "Of 161 random states and tops on covered faces, a search twice as long from another seed found one lower by over 0.1 eV for 29 (18%), by 1.12 eV at most, and only a higher one for 25. It found one for 1 of the 2 that had none.", "In 14 random cases with no spin in the narrower cells, VASP's r²SCAN+rVV10 gave the saddles' heights over their two ends within 0.008 eV of this program's on average (1.0% of their mean size), and 0.04 eV at worst."], "outcome": "Its barrier is unknown, which doesn't show that the step is slow. At the top that was found, a spectator had reacted or been pushed off, or an atom of the slab had left its site. That may mean that the layer leaves it no room or reacts with it, or only that the search failed.", "reaction_energy_eV": {"clean": {"rev-vdW-DF2": -1.22, "r²SCAN+rVV10": -1.37, "optB88-vdW": -1.2, "RPBE": -1.22}}, "notes": ["Si3H8* is bound differently on the clean face (no bond to the slab), so the two faces' values are of unlike states."], "notes_on_the_results": {"doubts": ["Si3H8*, with the layer, moves an atom of the slab by about 1.58 Å, so it doesn't simply lie on the face as that was cut.", "H*, with the layer, moves an atom of the slab by about 1.71 Å, so it doesn't simply lie on the face as that was cut.", "SiH3SiHSiH3*, with the layer, moves an atom of the slab by about 1.96 Å, so it doesn't simply lie on the face as that was cut."]}, "run_times": ["a search for a fragment's layers with the learned potential PET-MAD (128 atoms): 5,764 s on 16 vCPUs (AMD EPYC).", "anneals by molecular dynamics, and relaxations with a learned potential, and not DFT (108 atoms): 107 s on one shared H100.", "relaxations with a learned potential, and not DFT (108 atoms): 2 s on one shared H100.", "rev-vdW-DF2 relaxation of a slab in our DFT code, 4 runs (108 atoms): 135 to 242 s each on 16 vCPUs (AMD EPYC).", "rev-vdW-DF2 single point on a slab in our DFT code, with a search for lower electronic states, 4 runs (108 to 119 atoms): 24 to 604 s each on 16 vCPUs (AMD EPYC, Intel Xeon).", "a search for a fragment's poses with the learned potential PET-MAD (95 atoms): 628 s on 16 vCPUs (AMD EPYC).", "a search for a step's saddles with the learned potential PET-MAD, 2 runs (95 to 119 atoms): 1,025 to 2,995 s each on 16 vCPUs (AMD EPYC).", "a search for a fragment's poses among spectators with the learned potential PET-MAD (119 atoms): 1,048 s on 16 vCPUs (AMD EPYC).", "rev-vdW-DF2 search for a saddle and its ends in our DFT code, with the learned potential PET-MAD choosing the steps, 2 runs (119 atoms): 1,060 to 6,953 s each on 16 vCPUs (AMD EPYC, Intel Xeon).", "r²SCAN+rVV10 single point on a slab in our DFT code, with a search for lower electronic states, 2 runs (108 to 119 atoms): 128 to 296 s each on 16 vCPUs (AMD EPYC, Intel Xeon).", "optB88-vdW single point on a slab in our DFT code, with a search for lower electronic states, 2 runs (108 to 119 atoms): 46 to 88 s each on 16 vCPUs (AMD EPYC, Intel Xeon).", "RPBE single point on a slab in our DFT code, with a search for lower electronic states, 2 runs (108 to 119 atoms): 45 to 97 s each on 16 vCPUs (AMD EPYC, Intel Xeon).", "rev-vdW-DF2 relaxation of a held top in our DFT code, with the learned potential PET-MAD choosing the steps (119 atoms): 212 s on 16 vCPUs (AMD EPYC).", "rev-vdW-DF2 force constants of an adsorbate by finite differences in our DFT code, 2 runs (119 atoms): 535 to 1,552 s each on 16 vCPUs (AMD EPYC, Intel Xeon)."]}